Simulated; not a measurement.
{"formula": "Zr21S8", "space_group": "I4/m", "property": "surface energy and work function", "of": {"face": "(0 0 1)", "termination": "Zr21S8, with Zr21S8 at 1.77 Å beneath it as cut"}, "method": {"name": "r²SCAN on a slab", "program": "dft", "known_error": "In our r²SCAN tests, work functions were 0.2 eV too low on average and up to 0.7 (37 faces of 16 crystals), and five elements' mean surface energies within 21% of measurement; compounds' are untested."}, "notes": ["The surface stress is rough: in our test on one face of a metal, it went from 0.8 to 1.9 N/m with the mesh and the thickness.", "The cut breaks 34.0 Zr–Zr (3.03 to 3.55 Å) and 12.4 Zr–S (2.67 to 2.72 Å) bonds per nm², for the two new faces together.", "The slab is bare and stoichiometric. A learned potential (PET-OMat) chose its cut and starting positions, from which r²SCAN relaxed it. A reconstruction may have been missed, and no other thickness was tried."], "structure": {"cell": {"a": 17.984, "c": 3.55}, "sites": [["Zr", "2a", 0, 0, 0], ["Zr", "8h", 0.0329, 0.2735, 0], ["Zr", "8h", 0.0845, 0.5466, 0], ["Zr", "8h", 0.1909, 0.3961, 0], ["Zr", "8h", 0.1945, 0.8, 0], ["Zr", "8h", 0.3645, 0.4544, 0], ["S", "8h", 0.067, 0.1328, 0], ["S", "8h", 0.2053, 0.6458, 0]], "relaxed_in": "r²SCAN", "starting_structure": "a calculated one from the Materials Project", "slab": {"atoms": 174, "thickness_A": 10.6, "surface_cell": {"a": 17.98, "b": 17.98, "gamma": 90.0}}}, "values": {"surface_energy_J_per_m2": 1.66, "work_function_eV": 3.13, "tensile_surface_stress_averaged_over_directions_N_per_m": 1.7, "outer_atoms_move_out_from_slab_middle_A": {"Zr": {"least": -0.33, "greatest": 0.01}, "S": -0.01}}, "ground_state": {"method": "r²SCAN", "program": "dft", "energy_above_hull_meV_per_atom": 12, "magnetic_order": "none"}, "run_times": {"this_property": ["The learned potential PET-OMat, first guess at the structure, which DFT may not use (29 atoms): 18 s on 4 vCPUs (Intel Xeon).", "The learned potential PET-OMat, screening and relaxations of candidate slabs, 6 runs: from 15 s (at most 112 atoms) to 2.9 min (at most 193 atoms, 3 faces) on 16 vCPUs (AMD EPYC), summing to 9.9 min.", "r²SCAN relaxation in a fixed cell, 4 runs (cell with vacuum): from 64 s (29 atoms, 33 k-points, 6 steps) to 6.3 min (174 atoms, 9 k-points, 8 steps) on 16 vCPUs (AMD EPYC), summing to 10 min.", "r²SCAN single point, 7 runs: from 73 s (29 atoms, 80 k-points, cell with vacuum) to 4.0 min (174 atoms, 16 k-points, cell with vacuum) on 16 vCPUs (AMD EPYC), summing to 15 min.", "Together these used 9.4 vCPU-hours.", "These runs were for 4 cuts of its faces together."]}}